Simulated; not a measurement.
{"formula": "C13H11Cl2NO4", "space_group": "P-1", "property": "band gap", "method": {"name": "HSE06, without phonons or spin–orbit coupling, but for the values that name the coupling", "program": "dft", "known_error": ""}, "notes": ["HSE06's band edges were sought on its k-mesh, at points where the ground state's bands lie at or near their edges, and where its own levels pointed to a narrower gap. So a place that symmetry doesn't fix is usually taken from those bands, and is only rough.", "Coordinates of k are in the reciprocal axes of the conventional cell."], "values": {"band_gap_eV": 2.29, "gap_type": "indirect", "valence_top_at": "zone-boundary point k = (0.5, 0, −0.5)", "conduction_bottom_at": "zone-boundary point k = (0, 0.5, −0.5)", "least_direct_gap_eV": 2.38, "least_direct_gap_at": "near k = (0.32, 0.18, −0.46)", "band_gap_with_spin_orbit_eV": 2.29}, "structure": {"cell": {"a": 4.965, "b": 11.137, "c": 11.502, "alpha": 96.21, "beta": 92.48, "gamma": 91.08}, "sites": [["C", "2i", 0.0064, 0.1596, 0.2385], ["C", "2i", 0.0352, 0.285, 0.2833], ["C", "2i", 0.0463, 0.3316, 0.8651], ["C", "2i", 0.1684, 0.1107, 0.1543], ["C", "2i", 0.2041, 0.3185, 0.7578], ["C", "2i", 0.2575, 0.3624, 0.235], ["C", "2i", 0.2535, 0.8721, 0.3852], ["C", "2i", 0.2782, 0.3838, 0.5731], ["C", "2i", 0.3764, 0.186, 0.1007], ["C", "2i", 0.4038, 0.2342, 0.7398], ["C", "2i", 0.4131, 0.3073, 0.1468], ["C", "2i", 0.4622, 0.7783, 0.3645], ["C", "2i", 0.4707, 0.2985, 0.5505], ["H", "2i", 0.0017, 0.5451, 0.3131], ["H", "2i", 0.0322, 0.7564, 0.1165], ["H", "2i", 0.0987, 0.8434, 0.4415], ["H", "2i", 0.121, 0.6077, 0.1433], ["H", "2i", 0.1608, 0.8946, 0.3031], ["H", "2i", 0.1776, 0.3664, 0.9403], ["H", "2i", 0.2203, 0.4477, 0.5126], ["H", "2i", 0.2924, 0.9789, 0.0547], ["H", "2i", 0.3456, 0.9556, 0.4301], ["H", "2i", 0.426, 0.7064, 0.5309], ["H", "2i", 0.4507, 0.1777, 0.8087], ["O", "2i", 0.1033, 0.6656, 0.6409], ["O", "2i", 0.1543, 0.9961, 0.1137], ["O", "2i", 0.2806, 0.4699, 0.278], ["O", "2i", 0.4996, 0.1336, 0.0187], ["N", "2i", 0.1487, 0.3906, 0.6735], ["Cl", "2i", 0.2374, 0.9271, 0.7045], ["Cl", "2i", 0.3437, 0.6076, 0.9121]], "relaxed_in": "r²SCAN+rVV10", "starting_structure": "a measured one from the Crystallography Open Database"}, "ground_state": {"method": "r²SCAN+rVV10", "program": "dft", "energy_above_hull_meV_per_atom": 276, "band_gap_eV": 1.52, "magnetic_order": "none"}, "notes_on_the_results": {"notes": ["Spin–orbit coupling doesn't change the gap in r²SCAN on this structure, and so is taken not to change HSE06's."]}, "run_times": {"this_property": ["HSE06 single point with band energies (62 atoms, 20 k-points, bands at 8 k-points): 60 s on 32 vCPUs (Intel Xeon).", "r²SCAN single point, 2 runs (62 atoms): 12 s (16 k-points) and 22 s (72 k-points) on 16 vCPUs (Intel Xeon).", "r²SCAN single point with band energies, 2 runs (62 atoms, 16 k-points): 36 s (bands at 81 k-points) and 41 s (bands at 83 k-points) on 16 vCPUs (Intel Xeon).", "r²SCAN+SOC single point with band energies (62 atoms, 16 k-points, with a search for the band edges over many further k-points): 19 s on 16 vCPUs (AMD EPYC).", "Together these used 67 vCPU-minutes.", "Of these, the runs added for a study of the band edges with spin–orbit coupling (methods run: r²SCAN, r²SCAN+SOC) used 35 vCPU-minutes.", "A calculation may also rest on runs that weren't added for it."]}}